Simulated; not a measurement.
{"formula": "DyFe2B2", "space_group": "I4/mmm", "property": "phonon-limited electrical resistivity", "method": {"name": "An attempt at harmonic phonons and their coupling to each spin's electrons by linear response in PBEsol, without spin–orbit coupling, and then at the Boltzmann equation with the spins held as they came out, whose result our own script scales to the converged plasma energies", "program": "our DFT code"}, "notes": ["Magnons and disorder of the spins are left out. They add to the resistivity and mix the two spins' currents, the more so the nearer the ordering temperature is, which isn't calculated here. The 4f electrons of Dy are held in the core, so their moments neither scatter the carriers here nor count in telling which spin is the majority.", "These numbers are for spins that are held in order, which can itself make directions differ. If the real crystal orders only below 300 K, or not at all, then at 300 K its current isn't polarised, and any disordered moments may scatter more than the phonons do.", "It's in PBEsol since we don't run r²SCAN's linear response on magnets.", "The remaining notes are on the crystal's structure and ground state.", "Dy is calculated as trivalent, with its 4f electrons held in the core, so their moment and levels are left out. Its PAW file is pslibrary's, regenerated with an added f projector that was set by agreement with VASP.", "r²SCAN puts the magnetic metals Cr, Fe and Co too low in energy beside many of their compounds, so one that has been made can seem unstable, most of all where that element is among its competing phases.", "r²SCAN can give a metal moments that are too large, or that the real one lacks, and can choose the wrong order."], "caution": "Some of these results are doubtful; see the notes after them.", "structure": {"cell": {"a": 3.458, "c": 9.875}, "sites": [["Dy", "2a", 0, 0, 0], ["Fe", "4d", 0, 0.5, 0.25], ["B", "4e", 0, 0, 0.3693]], "relaxed_in": "r²SCAN", "starting_structure": "a calculated one from the Materials Project"}, "values": {"resistivity_300K_microohm_cm": null}, "ground_state": {"method": "r²SCAN", "program": "our DFT code", "energy_above_hull_meV_per_atom": 47, "magnetic_order_without_4f_moments": "ferromagnetic", "kind_of_order_is_decided_in_this_method": false}, "notes_on_the_results": {"notes": ["No value is given. PBEsol loses or turns 63% of its moments, so the response would be of another state than the ground state's. Either state may be the real one.", "The run's numbers follow all the same. They may be far off.", "Our DFT code relaxed the crystal again in PBEsol, starting from the ground state's magnetic order, where its volume is 0.3% smaller, its cell's proportions change by 10% and its atoms move by up to 0.25 Å. The moments within its atoms' spheres are 64% below the ground state's, and its net moment is 1.23 μB per formula unit, against the ground state's 2.98. Linear response gave its harmonic phonons and their coupling to each spin's electrons, on a mesh that stands for a supercell 14 Å wide.", "With the spins held as they came out, the Boltzmann equation gives a perfect crystal 26.8 μΩ cm from phonons at 300 K, as the inverse of its mean conductivity. It is 23.9 in the plane of a and b, and 34.9 along c. The mean free path, weighted by the current, is 5.33 nm.", "Carriers, in PBEsol: those of the majority spin have a plasma energy of 2.89 eV and 0.22 states per eV per atom, with λ = 0.37 and λ_tr = 0.36. Those of the minority have a plasma energy of 3.05 eV and 0.51 states per eV per atom, with λ = 0.69 and λ_tr = 0.70. λ_tr counts each collision by how much it turns the current.", "By Ziman's formula, each spin's conductivity goes as its plasma energy squared over λ_tr. If only phonons scatter, and no collision flips a spin, the current's spin polarisation is then +27% in the mean over directions, and runs from +20% to +47% with the direction.", "By Drude's formula, the resistivity is scaled from the plasma energies on the Fermi surface's mesh to the converged ones. On half as many points along each axis of that mesh, it differs by up to 7%. For a spin that carries much of the current, the density of states on the mesh for the Fermi surface is 8% below the converged one, so λ is probably about as much too low. The phonons' own mesh wasn't refined. At q = (0.5, 0, 0.5) in the reciprocal axes of the cell that is given, where a distortion would double the primitive cell, the phonons are merely interpolated, so an instability there could be missed.", "The remaining notes are on the crystal's structure and ground state.", "The magnetic order is undecided, since the lowest states are too close to rank with confidence."], "on_the_method": {"known_error": "It leaves out magnons and disorder of the spins, and in our tests it gave 0.24 to 0.79 times the measured resistivities of seven magnets that are ordered at 300 K, and Fe's current a polarisation of 21%, against 77% measured in a film (arXiv:2412.20531), but no crystal in those tests has 4f moments. Those runs had passed the checks that this one failed."}}, "run_times": {"this_property": ["Our DFT code, PBEsol single point, 2 runs (5 atoms, spin-polarised): 4 s (147 k-points) and 15 s (1,600 k-points) on 4 vCPUs (AMD EPYC).", "Our DFT code, PBEsol relaxation, 2 runs (5 atoms, 800 k-points, spin-polarised): 20 s (2 steps) and 63 s (9 steps) on 4 vCPUs (AMD EPYC).", "Our DFT code, PBEsol DFPT electron–phonon coupling with its ground state and Boltzmann resistivity (5 atoms, 256 k-points, 32-point q-mesh, 6,912-point fine k- and q-mesh, spin-polarised): 7.8 min on 16 vCPUs (AMD EPYC).", "Together these used 2.2 vCPU-hours."]}}